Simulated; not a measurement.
{"formula": "K2AgPS4", "space_group": "P-1", "property": "electric field gradients and quadrupole couplings", "method": {"name": "r²SCAN+rVV10", "program": "dft", "known_error": "In our tests on 74 crystals, 83 quadrupole couplings of various elements lay typically 10% from the measured ones, and within 25% four times in five, though small ones can be far off."}, "notes": ["The gradients are for atoms at rest. Vzz is the tensor's principal value of largest size. A coupling is the size of eQVzz/h, for the isotope's tabulated quadrupole moment Q (Stone, IAEA, INDC(NDS)-0833, 2021). A site's number counts its element's sites in the structure's order.", "The remaining notes are on the crystal's structure and ground state.", "r²SCAN+rVV10 puts Cu's and Ag's filled d levels too high, so such a compound's gap is typically 0.6 to 1.1 eV too narrow, and can close."], "values": {"sites": {"K1": {"Vzz_1e21_V_per_m2": 1.9, "asymmetry": 0.7, "Vzz_axis": "towards a neighbouring S", "isotope": "39K", "quadrupole_coupling_size_MHz": 2.77, "highest_NQR_line_MHz": 1.5}, "K2": {"Vzz_1e21_V_per_m2": 1.72, "asymmetry": 0.74, "Vzz_axis": "at 75° to its shortest bond (to S)", "isotope": "39K", "quadrupole_coupling_size_MHz": 2.5, "highest_NQR_line_MHz": 1.36}, "Ag": {"Vzz_1e21_V_per_m2": 12.7, "asymmetry": 0.31}, "P": {"Vzz_1e21_V_per_m2": -1.17, "asymmetry": 0.59}, "S1": {"Vzz_1e21_V_per_m2": 17.6, "asymmetry": 0.34, "isotope": "33S", "quadrupole_coupling_size_MHz": 29.5, "highest_NQR_line_MHz": 15.1}, "S2": {"Vzz_1e21_V_per_m2": 17.6, "asymmetry": 0.2, "isotope": "33S", "quadrupole_coupling_size_MHz": 29.6, "highest_NQR_line_MHz": 14.9}, "S3": {"Vzz_1e21_V_per_m2": 19.4, "asymmetry": 0.04, "isotope": "33S", "quadrupole_coupling_size_MHz": 32.6, "highest_NQR_line_MHz": 16.3}, "S4": {"Vzz_1e21_V_per_m2": 18.0, "asymmetry": 0.35, "isotope": "33S", "quadrupole_coupling_size_MHz": 30.2, "highest_NQR_line_MHz": 15.4}}}, "structure": {"cell": {"a": 6.52, "b": 6.721, "c": 10.601, "alpha": 95.51, "beta": 106.7, "gamma": 112.8}, "sites": [["K", "2i", 0.0606, 0.0294, 0.3054], ["K", "2i", 0.3578, 0.7266, 0.1034], ["Ag", "2i", 0.2921, 0.6024, 0.4113], ["P", "2i", 0.3658, 0.6476, 0.7402], ["S", "2i", 0.0676, 0.5703, 0.7937], ["S", "2i", 0.3276, 0.36, 0.6266], ["S", "2i", 0.3373, 0.2208, 0.0908], ["S", "2i", 0.3851, 0.8781, 0.6244]], "relaxed_in": "r²SCAN+rVV10", "starting_structure": "a guess, made by putting other elements into another crystal's structure, and relaxing or resizing it with learned potentials"}, "ground_state": {"method": "r²SCAN+rVV10", "program": "dft", "energy_above_hull_meV_per_atom": 9, "magnetic_order": "none"}, "run_times": {"this_property": ["r²SCAN+rVV10 single point with electric field gradients (16 atoms, 112 k-points): 17 s on 16 vCPUs (Intel Xeon)."]}}